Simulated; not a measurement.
{"formula": "Y3WO7", "space_group": "C222_1", "property": "surface energy and band edges", "of": {"face": "(0 0 1)", "terminations": ["2 O, with YW at 0.21 Å beneath it as cut", "Y2O3, with 2 O at 1.64 Å beneath it as cut"]}, "method": {"name": "r²SCAN+U (U = 3 eV on W) on a slab, with HSE06 for the band edges that are marked so", "program": "dft", "known_error": "Magnets with a gap are untested, and on ten faces of other crystals ionisation energies were on average 0.8 eV too low in r²SCAN and 0.4 eV off in HSE06, and up to 1.7 and 1.1 too low. No slab in those tests had a U."}, "notes": ["Those differ slightly, which adds to the error of any difference between the runs, and can by itself fail a check.", "The slab was started in the crystal's magnetic order, and no other was tried at the face.", "The band edges are the crystal's own, and leave out the face's states in the gap, which either side may hold.", "The moments are sizes, for each element's outermost atoms, however deep those lie. Each is within a sphere whose radius is about 0.4 of its atom's shortest bond, so a change in that bond at the face changes the value by that alone.", "The cut breaks 15.5 Y–O (2.28 to 2.39 Å) and 2.6 W–O (2.01 Å) bonds per nm², for the two new faces together.", "The slab's two sides differ, so its energy and stress are their means, and any pair of numbers is in the order of the terminations.", "The slab is bare and stoichiometric. A learned potential (PET-OMat) chose its cut and starting positions, from which r²SCAN+U relaxed it, with its middle held. A reconstruction may have been missed.", "The values leave out spin–orbit coupling.", "The remaining notes are on the crystal's structure and ground state.", "The gap in r²SCAN+U may be too narrow, but a U on Mo or W can also open a gap in a crystal that is really a metal.", "The magnetic orders were compared without spin–orbit coupling, which is strong on W, and can change which is lowest.", "r²SCAN+U can choose the wrong magnetic order, or give one to a crystal that really has none.", "A U can give moments to a compound with one d electron that really has none, as it does the metal SrVO₃, and VO₂, whose ions really pair."], "caution": "Some of these results are doubtful; see the notes after them.", "structure": {"cell": {"a": 7.409, "b": 10.46, "c": 7.416}, "sites": [["Y", "4a", 0.0027, 0, 0], ["Y", "8c", 0.2332, 0.2659, 0.7504], ["W", "4a", 0.5001, 0, 0], ["O", "4b", 0, 0.1312, 0.25], ["O", "4b", 0, 0.5736, 0.25], ["O", "4b", 0, 0.864, 0.25], ["O", "8c", 0.1972, 0.3771, 0.029], ["O", "8c", 0.1988, 0.3775, 0.4718]], "relaxed_in": "r²SCAN+U (U = 3 eV on W)", "starting_structure": "a calculated one from the Alexandria database", "slab": {"atoms": 66, "thickness_A": 22.2, "surface_cell": {"a": 6.41, "b": 6.41, "gamma": 109.4}}}, "values": {"mean_surface_energy_J_per_m2": 1.32, "ionisation_energy_eV": [4.56, 3.14], "electron_affinity_eV": [3.08, 1.66], "ionisation_energy_hse06_eV": [4.38, 2.91], "electron_affinity_hse06_eV": [3.04, 1.56], "filled_surface_states_above_valence_top_eV": 0.35, "mean_tensile_surface_stress_averaged_over_directions_N_per_m": 0.3, "outer_atoms_move_out_from_slab_middle_A": [{"O": {"least": -0.18, "greatest": 0.45}}, {"Y": -0.22, "O": {"least": -0.11, "greatest": 0.0}}], "moment_within_spheres_of_topmost_atoms_μB": [{"W": 0.37}, {"W": 0.42}], "their_moment_within_spheres_in_the_crystal_μB": [{"W": 0.45}, {"W": 0.45}]}, "ground_state": {"method": "r²SCAN+U", "program": "dft", "energy_above_hull_meV_per_atom": 15, "magnetic_order": "ferromagnetic", "kind_of_order_is_decided_in_this_method": false}, "notes_on_the_results": {"notes": ["Relaxing moves O atoms by up to 1.6 Å, so the values are of a face that has rearranged, and may no longer end as it was cut.", "In HSE06 the crystal and the slab may have their open shells in different states, so its band edges are less sure.", "The surface stress isn't converged with thickness: a thinner slab gives 0.5 N/m.", "In the slab's middle, the orbitals that have a U started from the crystal's own filling. Near its faces they went on from a thinner slab's, which had started from that too. The free atoms were slightly shaken. Some or all of the outer W ions ended in another filling than the crystal's. The outer ions' other fillings weren't searched, and one may lie lower.", "The remaining notes are on the crystal's structure and ground state.", "The crystal's structure is within 0.1 Å of space group Cmcm.", "The lowest calculated mixture of competing phases rests on the fitted energy of W, with which that metal's compounds are usually off by 0.1 eV for each of its atoms, and seldom by over 0.3. Alloys and other metal-rich compounds of W are left out in r²SCAN+U, and one of them might lower the mixture.", "The magnetic order is undecided, since the lowest states are too close to rank with confidence.", "The gap depends on the order: in r²SCAN+U and on the same k-points, another state, with opposed spins and no net moment, has a gap that is 0.16 eV wider."]}, "run_times": {"this_property": ["The learned potential PET-OMat, first guess at the structure, which DFT may not use (22 atoms): 7 s on 4 vCPUs (Intel Xeon).", "The learned potential PET-OMat, screening and relaxations of candidate slabs, 4 runs: from 3.6 min (at most 200 atoms, 1 face) to 14 min (at most 96 atoms, 13 faces) on 16 vCPUs (AMD EPYC), summing to 28 min.", "r²SCAN+U relaxation in a fixed cell, 8 runs (spin-polarised): from 28 s (22 atoms, 48 k-points, 5 steps) to 7.3 min (88 atoms, 6 k-points, cell with vacuum, 9 steps) on 16 vCPUs (AMD EPYC), summing to 18 min.", "r²SCAN+U single point, 3 runs (22 atoms, spin-polarised): from 38 s to 53 s (both of those: 48 k-points) on 4 vCPUs (AMD EPYC), summing to 2.3 min.", "r²SCAN+U single point, 9 runs (spin-polarised, cell with vacuum): from 20 s (44 atoms, 4 k-points) to 3.8 min (66 atoms, 12 k-points) on 16 vCPUs (AMD EPYC), summing to 12 min.", "r²SCAN+U single point with band energies, 2 runs (66 atoms, bands at 20 k-points, spin-polarised, cell with vacuum): 2.0 min (12 k-points) and 3.2 min (16 k-points) on 16 vCPUs (AMD EPYC).", "r²SCAN+U single point with band energies (22 atoms, 36 k-points, bands at 1 k-point, spin-polarised): 26 s on 4 vCPUs (AMD EPYC).", "HSE06 single point with band energies (22 atoms, 36 k-points, bands at 1 k-point, spin-polarised): 85 s on 16 vCPUs (AMD EPYC).", "PBEsol+U single point, 2 runs (22 atoms, 8 k-points, spin-polarised): 13 s each on 4 vCPUs (AMD EPYC).", "PBEsol+U search for the lowest filling of the orbitals (22 atoms, 8 k-points, spin-polarised, light settings): 99 s on 4 vCPUs (AMD EPYC).", "HSE06 single point with band energies (22 atoms, 36 k-points, bands at 1 k-point, spin-polarised): 2.4 min on 16 vCPUs (AMD EPYC).", "HSE06 single point, 2 runs (44 atoms, 4 k-points, spin-polarised, cell with vacuum): 29 to 31 min each on 16 vCPUs (AMD EPYC).", "Together these used 34 vCPU-hours.", "These runs were for 3 cuts of its faces together."]}}